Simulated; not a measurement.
{"formula": "MgCu3Au4", "space_group": "Pmma", "property": "electric field gradients and quadrupole couplings", "method": {"name": "r²SCAN", "program": "dft", "known_error": "These runs use's own PAW data, which differ from the ground state's."}, "notes": ["The gradients are for atoms at rest. Vzz is the tensor's principal value of largest size. A coupling is the size of eQVzz/h, for the isotope's tabulated quadrupole moment Q (Stone, IAEA, INDC(NDS)-0833, 2021). A site's number counts its element's sites in the structure's order.", "Spin–orbit coupling is left out, which can move the gradients at and beside Au. In our tests it moved some heavy elements' by next to nothing, and Bi's in Bi₂Se₃ by over half."], "caution": "Some of these results are doubtful; see the notes after them.", "structure": {"cell": {"a": 9.033, "b": 5.775, "c": 4.645}, "sites": [["Mg", "2a", 0, 0, 0], ["Cu", "2b", 0, 0.5, 0], ["Cu", "2e", 0.25, 0, 0.3968], ["Cu", "2f", 0.25, 0.5, 0.3821], ["Au", "4h", 0, 0.2549, 0.5], ["Au", "4k", 0.25, 0.2551, 0.8938]], "relaxed_in": "r²SCAN", "starting_structure": "a calculated one from the Alexandria database"}, "values": {"sites": {"Mg": {"Vzz_1e21_V_per_m2": -0.36, "asymmetry": 0.28, "isotope": "25Mg", "quadrupole_coupling_size_MHz": 1.74, "highest_NQR_line_MHz": 0.514}, "Cu1": {"Vzz_1e21_V_per_m2": 1.45, "asymmetry": 0.68, "isotope": "63Cu", "quadrupole_coupling_size_MHz": 7.73, "highest_NQR_line_MHz": 4.15}, "Cu2": {"Vzz_1e21_V_per_m2": 0.38, "asymmetry": 0.19, "isotope": "63Cu", "quadrupole_coupling_size_MHz": 2.04, "highest_NQR_line_MHz": 1.03}, "Cu3": {"Vzz_1e21_V_per_m2": -0.54, "asymmetry": 0.84, "isotope": "63Cu", "quadrupole_coupling_size_MHz": 2.85, "highest_NQR_line_MHz": 1.59}, "Au1": {"Vzz_1e21_V_per_m2": 10.6, "asymmetry": 0.07, "Vzz_axis": "at 37° to its shortest bond (to Cu)", "isotope": "197Au", "quadrupole_coupling_size_MHz": 140, "highest_NQR_line_MHz": 70.3}, "Au2": {"Vzz_1e21_V_per_m2": 4.77, "asymmetry": 0.84, "Vzz_axis": "along a", "isotope": "197Au", "quadrupole_coupling_size_MHz": 63.1, "highest_NQR_line_MHz": 35.1}}}, "ground_state": {"method": "r²SCAN", "program": "dft", "energy_above_hull_meV_per_atom": 32, "magnetic_order": "none"}, "notes_on_the_results": {"notes": ["At Au1, a coarser mesh of k-points changes the gradient by 10%.", "At Au2, a coarser mesh of k-points changes the gradient by 12%.", "By Löwdin's projections in the DFT code, Au1's d orbitals hold 9.78 electrons, and dxy + dx²−y² − (dxz + dyz)/2 − dz² is −0.01, with z along the axis of Vzz; Au2's d orbitals hold 9.78 electrons, and dxy + dx²−y² − (dxz + dyz)/2 − dz² is 0.00, with z along the axis of Vzz. These counts move charge from anions to cations, so they compare only between sites with like neighbours, and to about 0.03 electron. A positive imbalance makes Vzz more positive, but uneven p orbitals, which aren't counted, often outweigh it.", "The gradient at Au1 and Au2 is less sure than the known error says. Those of linear gold(I) were 11 to 38% too small, and those of square-planar gold(III) up to 1.9 mm/s off, most of all where the measured one is near zero.", "At Mg, Cu1, Cu2 and Cu3, a coarser mesh of k-points may change the gradient by up to a quarter, or by 0.04 × 10²¹ V/m² where it is small.", "Where the asymmetry is near 1, Vzz's sign and axis say little."]}, "run_times": {"this_property": ["r²SCAN single point with electric field gradients (16 atoms, 792 k-points): 56 s on 4 vCPUs (AMD EPYC).", "r²SCAN single point with electric field gradients on a coarser k-mesh as a check (16 atoms, 378 k-points): 43 s on 4 vCPUs (Intel Xeon).", "r²SCAN single point (16 atoms, 378 k-points): 41 s on 16 vCPUs (Intel Xeon).", "Together these used 18 vCPU-minutes."]}}